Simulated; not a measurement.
{"material": "amorphous Sn₄₅Zn₃₄In₂₁ oxide", "family": "amorphous oxide semiconductors", "design": {"base": "Sn", "second": "Zn", "second_percent": 34, "third": "In", "third_percent": 21, "fourth": null, "fourth_percent": 0}, "nominal_atomic_percent": {"In": 8.22, "O": 60.86, "Sn": 17.61, "Zn": 13.31}, "method": "One cell of this glass, which learned potentials quenched from the melt and DFT then relaxed. One cell's values scatter about the glass's. Springs kept the hot anions from pairing. So fast a quench leaves more disorder than a real glass has, and the composition may really crystallise or unmix. VASP then calculated the cells in r²SCAN+rVV10 at one k-point, without spin. A cell counts as relaxed if no force is over 0.15 eV/Å. A learned potential proposes how the ions follow a strain or a field, and directions in which it slides are pinned. That can leave one cell's modulus a fifth too high. The moduli are Voigt's averages, an upper bound. Neighbours are counted within 1.32 times the cation's usual distance to its three nearest anions, and their means are over the cations. The mean bond length averages each kind of bond's median. The formation energy is from the elements' crystals and molecules, whose runs had their own cutoff and k-meshes, with no correction. The electrons' responses are plain r²SCAN's. ε∞ is from our DFT code, by perturbation theory on a 3×3×3 mesh, with the cells as VASP had relaxed them. The ions' part of κ is VASP's, with Born charges from a finite field at one k-point. The spectrum is VASP's, of independent electrons on a 3×3×3 mesh, with the empty bands raised by HSE06's shift. Tauc's line is fitted where α is 30,000 to 200,000 per cm, and no gap is given where it ends well below the cells' lowest transitions. The index is at 633 nm, from our DFT code's ε∞, with that spectrum's dispersion.", "check_against_measurements": {"summary": "Against measurements on dense films and bulk glasses of oxides and oxynitrides, this method's mean error, and its root-mean-square error in a change, were: density 1% low and 5% (45 cases); Young's modulus 18% low and 21% (29 cases); index 1% high and 3% (34 cases); dielectric constant κ 3% low and 37% (76 cases); Tauc gap 13% low and 23% (31 cases, and 1 with no value). Over amorphous materials of all sorts, they were 1% high and 2% for 50 bond lengths, and 1% high and 13% for 53 coordination numbers. No formation energy or thermal conductivity was compared. Those cases had ε∞ from VASP's finite field at one k-point, so the index and κ with our DFT code's ε∞ haven't been compared with measurements.", "properties": {"density": {"bar": "met", "least_change_taken_as_resolved": "12%"}, "Young's modulus": {"bar": "missed, with an error in a change of 21% (23% among films), against a bar of 11% and 64% for predicting no change", "least_change_taken_as_resolved": "26%"}, "refractive index": {"bar": "missed, with an error in a change of 4.1% among films, against a bar of 3.5% and 19% for predicting no change", "least_change_taken_as_resolved": "7%"}, "dielectric constant κ": {"bar": "missed, with an error in a change of 37% (45% among films), against a bar of 15% and 90% for predicting no change", "least_change_taken_as_resolved": "57%"}, "mean bond length": {"bar": "missed, with an error in a change of 2.7% among films, against a bar of 2% and 22% for predicting no change", "least_change_taken_as_resolved": "4%"}, "mean coordination number": {"bar": "missed, with an error in a change of 13% (15% among films), against a bar of 10% and 69% for predicting no change", "least_change_taken_as_resolved": "17%"}}}, "atoms_in_the_cell": {"In": 8, "O": 59, "Sn": 17, "Zn": 13}, "density_g_per_cm3": 6.434, "youngs_modulus_gpa": 118.457, "mean_coordination": 5.263, "mean_bond_length_angstrom": 2.062, "formation_energy_ev_per_atom": -1.733, "static_dielectric_constant": 15.875, "refractive_index": 2.163, "bulk_modulus_gpa": 119.855, "shear_modulus_gpa": 44.357, "electronic_dielectric_constant": 4.364, "hse06_gap_between_levels_at_gamma_ev": 2.02, "failures": [], "structure_from_the_learned_potential": {"cubic_cell_side_angstrom": 10.711, "positions_angstrom": {"In": [[6.42, 0.799, 6.1], [2.704, 2.843, 4.026], [7.738, 6.579, 7.011], [7.155, 9.091, 9.161], [8.508, 1.227, 0.149], [0.85, 10.205, 2.292], [0.012, 7.989, 6.991], [4.121, 5.668, 1.98]], "O": [[9.702, 8.473, 0.333], [7.862, 10.574, 1.555], [10.186, 0.232, 3.91], [2.784, 1.306, 2.449], [9.467, 9.651, 6.443], [8.148, 2.26, 3.598], [5.402, 1.306, 4.309], [5.55, 1.806, 7.66], [2.165, 3.746, 8.398], [1.237, 2.742, 10.606], [10.498, 0.706, 0.918], [7.484, 2.633, 9.772], [0.768, 6.065, 6.543], [0.471, 0.106, 8.652], [4.34, 9.191, 5.201], [9.01, 3.328, 1.204], [2.764, 6.118, 8.99], [8.352, 1.651, 6.33], [2.781, 0.93, 7.867], [4.148, 1.911, 10.127], [0.577, 2.988, 3.447], [10.565, 5.015, 9.487], [6.208, 5.269, 1.498], [10.414, 8.555, 3.013], [3.626, 8.983, 8.56], [0.727, 8.005, 8.971], [2.002, 4.127, 5.482], [9.914, 2.471, 8.572], [8.513, 10.612, 9.182], [4.539, 4.567, 6.6], [6.118, 7.133, 5.756], [2.829, 1.058, 5.069], [1.477, 8.948, 5.834], [5.971, 9.852, 7.403], [1.938, 9.485, 0.405], [1.719, 6.404, 3.717], [7.433, 4.622, 7.368], [2.936, 4.3, 1.036], [5.634, 10.27, 10.125], [4.489, 6.957, 3.638], [8.899, 7.681, 8.322], [6.106, 7.28, 8.457], [6.81, 8.031, 0.304], [7.344, 10.239, 4.58], [9.709, 3.905, 5.51], [4.208, 7.28, 0.458], [7.728, 8.046, 3.281], [8.228, 5.806, 10.287], [1.171, 6.568, 0.498], [6.242, 2.352, 1.742], [2.547, 9.305, 3.167], [5.347, 4.591, 9.641], [7.018, 4.944, 4.114], [0.328, 1.438, 6.39], [3.457, 6.9, 6.244], [4.236, 4.228, 3.597], [9.145, 7.262, 5.481], [9.931, 5.55, 3.126], [5.323, 9.924, 2.584]], "Sn": [[1.749, 4.763, 10.197], [4.802, 8.215, 7.081], [0.4, 5.109, 4.728], [6.248, 6.196, 10.337], [2.706, 7.911, 4.605], [9.89, 2.041, 4.724], [1.231, 1.999, 8.624], [5.191, 5.422, 4.918], [9.139, 9.211, 4.47], [9.951, 6.875, 9.919], [9.53, 0.586, 7.594], [2.606, 5.215, 7.099], [4.486, 0.467, 8.784], [6.82, 0.763, 2.951], [3.848, 0.043, 3.734], [2.534, 7.918, 10.004], [7.431, 3.834, 2.42]], "Zn": [[3.002, 2.248, 0.827], [8.872, 3.983, 9.979], [0.089, 2.572, 1.589], [5.743, 2.874, 10.57], [5.766, 3.734, 7.927], [8.366, 6.332, 3.886], [5.145, 9.052, 0.843], [5.946, 8.455, 4.011], [0.405, 6.905, 2.266], [8.251, 8.645, 1.528], [0.177, 9.838, 10.247], [8.916, 3.502, 7.234], [1.807, 0.073, 6.347]]}}, "structure_relaxed_by_dft": {"cubic_cell_side_angstrom": 10.688, "positions_angstrom": {"In": [[6.41, 0.797, 6.08], [2.7, 2.834, 4.026], [7.723, 6.561, 6.998], [7.147, 9.07, 9.142], [8.486, 1.226, 0.144], [0.856, 10.193, 2.287], [0.011, 7.975, 6.982], [4.1, 5.657, 1.98]], "O": [[9.697, 8.438, 0.352], [7.848, 10.552, 1.552], [10.17, 0.232, 3.898], [2.762, 1.291, 2.447], [9.443, 9.631, 6.428], [8.135, 2.258, 3.584], [5.386, 1.316, 4.298], [5.525, 1.802, 7.628], [2.157, 3.733, 8.366], [1.231, 2.727, 10.577], [10.467, 0.699, 0.913], [7.451, 2.618, 9.734], [0.769, 6.057, 6.534], [0.475, 0.091, 8.622], [4.328, 9.183, 5.198], [8.995, 3.329, 1.188], [2.764, 6.103, 8.967], [8.334, 1.652, 6.308], [2.774, 0.916, 7.852], [4.128, 1.905, 10.105], [0.579, 2.986, 3.437], [10.541, 5.002, 9.447], [6.195, 5.259, 1.506], [10.409, 8.538, 3.018], [3.619, 8.968, 8.537], [0.727, 7.988, 8.953], [1.995, 4.124, 5.466], [9.892, 2.46, 8.564], [8.504, 10.587, 9.163], [4.538, 4.561, 6.594], [6.117, 7.123, 5.737], [2.826, 1.059, 5.07], [1.46, 8.924, 5.808], [5.979, 9.828, 7.379], [1.94, 9.465, 0.404], [1.705, 6.39, 3.701], [7.421, 4.612, 7.377], [2.928, 4.284, 1.033], [5.63, 10.251, 10.105], [4.479, 6.949, 3.631], [8.872, 7.674, 8.311], [6.085, 7.259, 8.435], [6.794, 8.019, 0.307], [7.336, 10.222, 4.563], [9.688, 3.905, 5.499], [4.196, 7.267, 0.457], [7.716, 8.026, 3.28], [8.205, 5.79, 10.27], [1.175, 6.537, 0.493], [6.233, 2.354, 1.738], [2.546, 9.284, 3.159], [5.316, 4.588, 9.63], [7.004, 4.914, 4.122], [0.337, 1.448, 6.374], [3.447, 6.889, 6.234], [4.225, 4.218, 3.592], [9.142, 7.239, 5.471], [9.896, 5.522, 3.106], [5.313, 9.911, 2.578]], "Sn": [[1.745, 4.747, 10.168], [4.796, 8.2, 7.064], [0.392, 5.111, 4.719], [6.225, 6.189, 10.322], [2.697, 7.889, 4.59], [9.872, 2.04, 4.71], [1.231, 1.987, 8.6], [5.182, 5.412, 4.909], [9.125, 9.192, 4.458], [9.925, 6.855, 9.894], [9.51, 0.586, 7.575], [2.605, 5.204, 7.082], [4.482, 0.466, 8.763], [6.802, 0.768, 2.941], [3.839, 0.042, 3.732], [2.531, 7.903, 9.977], [7.432, 3.836, 2.412]], "Zn": [[2.991, 2.242, 0.838], [8.847, 3.968, 9.93], [0.091, 2.57, 1.585], [5.718, 2.881, 10.562], [5.758, 3.714, 7.931], [8.339, 6.313, 3.891], [5.128, 9.036, 0.847], [5.94, 8.438, 4.002], [0.382, 6.888, 2.24], [8.231, 8.624, 1.527], [0.168, 9.814, 10.223], [8.891, 3.485, 7.213], [1.802, 0.058, 6.334]]}}, "run_times": ["r²SCAN response to a field in our DFT code, 4 runs (97 to 100 atoms): 27 to 34 s each on one H100."]}